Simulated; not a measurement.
{"formula": "AgCuF3", "space_group": "Pbam", "property": "orbital make-up of the electronic states", "method": {"name": "r²SCAN+U (U = 3 eV on Cu), with Löwdin's projections of the states", "program": "our DFT code", "known_error": "In our tests on eleven compounds of Cr to Ni, VASP's U, which acts on other orbitals than our DFT code's, gave the d states 1 to 9 points more of the valence edge, in one made the lowest empty state another band's, and moved the d states' centre up by up to 0.4 eV and the anion's p down by up to 0.6 in the five where those were compared, while another choice of orbitals often changes a share by 10 to 60% of itself."}, "notes": ["Our DFT code projects the states on free atoms' orbitals, made orthogonal by Löwdin's method, and our own script averages over energy, so counts and shares are approximate.", "A shell's centre is the mean energy of the middle 80% of its filled states, over all its element's atoms, and its marks are the means around their 10% and 90% points. Its count includes its share of the bonds, so a formally empty shell has one too.", "What a shell has below the lowest energy that is counted, as in the 2s bands of N, O and F, is left out, so its count can be short.", "Energies are from the valence-band top, and states are counted down to −12 eV. A shell may have gaps between its marks, so its centre is a mean and needn't be a level. Weight in a distant band can pull a mark far out, and the centre too.", "The U lowers the filled states of the shell that it acts on and raises the empty ones, so these figures depend on its size.", "The shares of the highest filled and the lowest empty state are means over any states that are degenerate with them. Those within 0.3 eV can differ, since a flatter band nearby can outweigh that state.", "The rest of the states lies in shells that aren't named, such as most elements' outer s, or in no orbital, as between the atoms. Most metals' empty p shells aren't projected on, so their neighbours' counts and shares take in part of that weight.", "The remaining notes are on the crystal's structure and ground state.", "In our tests on five chlorides and bromides, the gap in r²SCAN with a U was up to 1.5 eV too narrow. We have tested no fluoride, whose gap may be several eV too narrow.", "r²SCAN+U can choose the wrong magnetic order, or give one to a crystal that really has none.", "Where Cu is beyond divalent, the gap and the moments can be false: r²SCAN with a U gave both to LaCuO₃, whose films are paramagnetic metals (Wang et al., arXiv:2504.07369, 2025).", "With a U, an order of the d orbitals can distort a crystal far more than it really does."], "caution": "The crystal's structure or ground state is in some doubt; see the notes after the results.", "structure": {"cell": {"a": 5.561, "b": 5.728, "c": 3.916}, "sites": [["Ag", "2a", 0, 0, 0], ["Cu", "2d", 0, 0.5, 0.5], ["F", "2c", 0, 0.5, 0], ["F", "4h", 0.2051, 0.1642, 0.5]], "relaxed_in": "r²SCAN+U (U = 3 eV on Cu)", "starting_structure": "a calculated one from the Alexandria database"}, "values": {"filled_shells": {"Ag 4d": {"electrons_per_atom": 10.0, "centre_eV": -0.94, "lower_mark_eV": -2.3, "upper_mark_eV": -0.4}, "Cu 3d": {"electrons_per_atom": 9.1, "centre_eV": -3.78, "lower_mark_eV": -6.3, "upper_mark_eV": -1.9}, "F 2p": {"electrons_per_atom": 5.7, "centre_eV": -4.11, "lower_mark_eV": -6.1, "upper_mark_eV": -1.9}}, "shares_within_0.3_eV_of_the_valence_band_top_percent": {"Ag 4d": 77, "F 2p": 22, "Cu 3d": 1, "the rest": 1}, "shares_within_0.3_eV_of_the_conduction_band_bottom_percent": {"Cu 3d": 77, "F 2p": 18, "the rest": 5}, "shares_of_the_highest_filled_state_percent": {"Ag 4d": 75, "F 2p": 24, "Cu 3d": 1}, "shares_of_the_lowest_empty_state_percent": {"Cu 3d": 80, "F 2p": 16, "the rest": 4}}, "ground_state": {"method": "r²SCAN+U", "program": "our DFT code", "energy_above_hull_meV_per_atom": 5, "magnetic_order": "antiferromagnetic"}, "notes_on_the_results": {"notes": ["The remaining notes are on the crystal's structure and ground state.", "The crystal's relaxation began in space group P4/mbm with 10 atoms in the primitive cell, and didn't keep that symmetry.", "Another structure of this formula, one from our own calculations in space group Pnma, lies 5 meV per atom below the crystal.", "The electrons with a U may settle in several states, and this is the lowest that a search found in this cell."]}, "run_times": {"this_property": ["Our DFT code, r²SCAN+U single point with density of states (20 atoms, 100 k-points, 700-point k-mesh for the density of states, spin-polarised): 33 s on 16 vCPUs (AMD EPYC)."]}}